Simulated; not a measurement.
{"formula": "TiMn2Pt", "space_group": "P4/mmm", "property": "magnetic ground state among collinear orders", "method": {"name": "r²SCAN", "program": "dft", "known_error": "On metals of V to Ni other than oxides and halides in our tests, it told rightly whether a magnet has a net moment or is an antiferromagnet in 82 of 96, made strong magnets' net moments 14% too large on average, and gave moments to 13 of 22 that have no magnetic order. Its competing phases and elements may have used any of our builds. Put on one zero, their energies agreed within 0.13 meV per atom in nine of ten, but about one magnetic run in fifty ended in another state."}, "notes": ["The moments are spins alone, and a site's is that within a sphere whose radius is about 0.4 of its atom's shortest bond.", "The values with spin–orbit coupling rest on a further run, with no atom moved and the spins started along c. All the others leave it out.", "Moments that are too large can reverse the polarisation's sign, as they do in iron.", "In our tests r²SCAN made most magnetic metals' net moments too large, a few by over half. A weak moment can be several times too large, and even a large one may not be real.", "r²SCAN's large moments on Mn made several metals' volumes over 5% too large in our tests."], "caution": "Some of these results are doubtful; see the notes after them.", "structure": {"cell": {"a": 3.974, "c": 3.742}, "sites": [["Ti", "1a", 0, 0, 0], ["Mn", "2e", 0, 0.5, 0.5], ["Pt", "1c", 0.5, 0.5, 0]], "relaxed_in": "r²SCAN", "starting_structure": "a calculated one from the Alexandria database"}, "values": {"magnetic_order": "ferrimagnetic", "kind_of_order_is_decided_in_this_method": true, "net_moment_μB_per_formula_unit": 5.82, "magnetisation_T": 1.15, "site_moments_μB": {"Ti": -1.12, "Mn": 3.57, "Pt": 0.14}, "spin_polarisation_at_fermi_level_percent": -85, "with_spin_orbit": {"sizes_of_spin_moments_μB": {"Ti": 1.1, "Mn": 3.56}, "net_spin_moment_μB_per_formula_unit": 5.84}, "without_it_on_the_same_k_points": {"sizes_of_spin_moments_μB": {"Ti": 1.12, "Mn": 3.57}, "net_spin_moment_μB_per_formula_unit": 5.83}, "list_of_orders": [{"order": "parallel spins on Mn with Ti opposed", "energy_meV_per_magnetic_atom": 0}, {"order": "spins opposed in 1/4 of the Mn–Mn pairs at 2.81 Å, none at 3.75 Å and half at 3.97 Å", "energy_meV_per_magnetic_atom": 122}, {"order": "spins opposed in all of the Mn–Mn pairs at 2.81 Å, all at 3.75 Å and none at 3.97 Å", "energy_meV_per_magnetic_atom": 132}, {"order": "spins opposed in all of the Mn–Mn pairs at 2.81 Å, none at 3.75 Å and none at 3.97 Å", "energy_meV_per_magnetic_atom": 194}]}, "ground_state": {"method": "r²SCAN", "program": "dft", "energy_above_hull_meV_per_atom": 0}, "notes_on_the_results": {"notes": ["By their coarse meshes of k-points, the list's energies can be several meV off.", "The polarisation is averaged over about 0.1 eV, and is negative since it favours the minority spin.", "This is the lowest state found from 11 collinear starts. The list's distances and energies, per Mn, are from rougher runs with fewer k-points, on the structure relaxed from parallel spins. With the two compared states relaxed and with the full k-points, the best other state whose large spins aren't parallel (spins opposed in all of the pairs at 2.81 Å, all at 3.75 Å and none at 3.97 Å) lies 99 meV per Mn higher. The list leaves out further states, from +204 up.", "The best other state, which lay at +132 meV per Mn in the rougher runs, has relaxed into a structure that differs from the ground state's by a strain of up to 5.6%. A start with parallel spins that is relaxed from there reaches no clearly lower form."]}}